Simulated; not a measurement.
{"formula": "Na3Sr3SbAs2", "space_group": "P-62m", "property": "refractive index and optical absorption", "method": {"name": "r²SCAN+rVV10 by independent particles, moved to HSE06's gap, without excitons, local fields, phonons or spin–orbit coupling", "program": "dft", "known_error": "In our tests on 54 crystals with direct gaps over 1.2 eV, it missed the refractive index measured below the gap by 3% on average, while Abbe numbers were about a quarter too high, and absorption near the edge was often only half the measured."}, "notes": ["If p, d or f levels of Sb form a band edge, spin–orbit coupling mixes them, which can brighten a weak or forbidden transition, though not one that parity forbids, and can shrink the spread between polarisations.", "The onsets share the error of HSE06's gap. In our tests on 150 semiconductors to which it gave 1 to 4 eV, HSE06 missed the measured gap by 0.3 eV on average, and was up to about 1 eV too narrow in ionic ones.", "The remaining notes are on the crystal's structure and ground state.", "The gap in r²SCAN+rVV10 is typically 20 to 30% too narrow, by our tests."], "caution": "Some of these results are doubtful; see the notes after them.", "structure": {"cell": {"a": 7.908, "c": 4.672}, "sites": [["Na", "3f", 0.2503, 0, 0], ["Sr", "3g", 0.5712, 0, 0.5], ["Sb", "1b", 0, 0, 0.5], ["As", "2c", "1/3", "2/3", 0]], "relaxed_in": "r²SCAN+rVV10", "starting_structure": "a calculated one from the Open Quantum Materials Database"}, "values": {"refractive_index_at_long_wavelengths": 2.79, "electronic_permittivity": 7.76, "refractive_index_at_589_nm": 3.43, "refractive_index_at_589_nm_by_polarisation": {"across c": 3.45, "along c": 3.43}, "birefringence_at_long_wavelengths": 0.032, "birefringence_at_589_nm": 0.017, "abbe_number": null, "onset_of_direct_absorption_at_1_per_μm_eV": 1.83, "onset_above_band_gap_eV": 0.38, "onset_of_direct_absorption_at_10_per_μm_eV": 2.45, "direct_absorption_at_589_nm_per_μm": 3.8, "efficiency_of_an_ideal_solar_cell_0.5_μm_thick_by_direct_absorption_percent": 23.3}, "ground_state": {"method": "r²SCAN+rVV10", "program": "dft", "energy_above_hull_meV_per_atom": 10, "magnetic_order": "none"}, "notes_on_the_results": {"notes": ["Every transition is moved up by 0.13 eV, which makes the least direct gap 1.45 eV, as in HSE06. That is also its band gap.", "The transition across r²SCAN+rVV10's least direct gap, at Γ, is weak: its Kane energy 2|p|²/m is 0.97 eV, as a mean over polarisations (0.00 across c and 2.9 along c). The first transition at that point whose mean Kane energy is 1 eV or more lies 0.23 eV higher.", "Direct absorption that is under 1 per μm, but can still matter in a thick piece, begins at the least direct gap of 1.45 eV.", "Some polarisation reaches 1 per μm at 1.57 eV, and at 2.12 eV all of them do, a spread of 0.54 eV. By axis, it is first reached at 2.12 eV across c and 1.57 eV along c. In between, the strongest absorption falls back to 0.94 per μm, at 1.79 eV.", "Up to 8 eV, the mean ε₂, smoothed by 0.1 eV, has a peak of 19 at 3.5 eV.", "Light of 589 nm lies above the direct gap, so the index there is the real part of a complex one, which we haven't tested and which can change fast with the wavelength. The mean index rises by 0.5572 from 656 to 486 nm, for an Abbe number of 4.4, which doesn't count, since the crystal absorbs at or near those wavelengths.", "Sunlight (AM1.5G) offers 31.0 mA/cm² above the band gap of 1.45 eV, of which a film 500 nm thick on a mirror, with no reflection at its front, absorbs 22.2. With only the radiative loss of a perfect absorber with that gap, a film's efficiency would be 23.3%.", "Spin–orbit coupling, which is left out, narrows the least direct gap by 0.09 eV, and may move the onsets by as much."]}, "run_times": {"this_property": ["HSE06 single point with band energies (9 atoms, 96 k-points, bands at 1 k-point): 73 s on 16 vCPUs (Intel Xeon).", "r²SCAN+rVV10 single point with independent-particle optics (9 atoms, 96 k-points, 112 bands, k·p interpolation between the k-points): 71 s on 4 vCPUs (Intel Xeon).", "r²SCAN+rVV10 single point with independent-particle optics (9 atoms, 96 k-points, 1 k-point for the optics, 30 empty bands): 52 s on 4 vCPUs (Intel Xeon).", "Together these used 28 vCPU-minutes."]}}